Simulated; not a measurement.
{"formula": "KP5", "space_group": "Pmc2_1", "property": "electric field gradients and quadrupole couplings", "method": {"name": "r²SCAN+rVV10", "program": "dft", "known_error": "In our tests on 74 crystals, 83 quadrupole couplings of various elements lay typically 10% from the measured ones, and within 25% four times in five, though small ones can be far off."}, "notes": ["The gradients are for atoms at rest. Vzz is the tensor's principal value of largest size. A coupling is the size of eQVzz/h, for the isotope's tabulated quadrupole moment Q (Stone, IAEA, INDC(NDS)-0833, 2021). A site's number counts its element's sites in the structure's order.", "The remaining notes are on the crystal's structure and ground state.", "The gap in r²SCAN+rVV10 is typically 20 to 30% too narrow, by our tests."], "caution": "Some of these results are doubtful; see the notes after them.", "structure": {"cell": {"a": 6.528, "b": 7.056, "c": 12.475}, "sites": [["K", "2a", 0, 0.0116, 0], ["K", "2b", 0.5, 0.1822, 0.1595], ["P", "2a", 0, 0.3438, 0.2031], ["P", "2a", 0, 0.3802, 0.3737], ["P", "2a", 0, 0.3584, 0.6647], ["P", "2b", 0.5, 0.189, 0.5211], ["P", "2b", 0.5, 0.3825, 0.3882], ["P", "2b", 0.5, 0.3665, 0.6651], ["P", "4c", 0.2442, 0.4123, 0.9132], ["P", "4c", 0.2492, 0.2333, 0.7618]], "relaxed_in": "r²SCAN+rVV10", "starting_structure": "a guess, made by putting other elements into another crystal's structure, and relaxing or resizing it with learned potentials"}, "values": {"sites": {"K1": {"Vzz_1e21_V_per_m2": -1.69, "asymmetry": 0.53, "Vzz_axis": "at 18° to its shortest bond (to P)", "isotope": "39K", "quadrupole_coupling_size_MHz": 2.46, "highest_NQR_line_MHz": 1.29}, "K2": {"Vzz_1e21_V_per_m2": -1.47, "asymmetry": 0.12, "Vzz_axis": "towards a neighbouring P", "isotope": "39K", "quadrupole_coupling_size_MHz": 2.14, "highest_NQR_line_MHz": 1.07}, "P1": {"Vzz_1e21_V_per_m2": 10.8, "asymmetry": 0.9}, "P2": {"Vzz_1e21_V_per_m2": -10.8, "asymmetry": 0.01}, "P3": {"Vzz_1e21_V_per_m2": -10.5, "asymmetry": 0.06}, "P4": {"Vzz_1e21_V_per_m2": -10.9, "asymmetry": 0.84}, "P5": {"Vzz_1e21_V_per_m2": -9.48, "asymmetry": 0.12}, "P6": {"Vzz_1e21_V_per_m2": -8.86, "asymmetry": 0.2}, "P7": {"Vzz_1e21_V_per_m2": -8.54, "asymmetry": 0.39}, "P8": {"Vzz_1e21_V_per_m2": -8.76, "asymmetry": 0.35}}}, "ground_state": {"method": "r²SCAN+rVV10", "program": "dft", "energy_above_hull_meV_per_atom": 0, "magnetic_order": "none"}, "notes_on_the_results": {"notes": ["Where the asymmetry is near 1, Vzz's sign and axis say little.", "The remaining notes are on the crystal's structure and ground state.", "Only estimates put some other structures of this formula higher, so one may still be lower. They rest partly on a stored DFT result in the DFT code's r²SCAN, shifted by a fit to the scale of the DFT code's r²SCAN+rVV10, and partly on a structure that a learned potential relaxed, and DFT didn't."]}, "run_times": {"this_property": ["r²SCAN+rVV10 single point with electric field gradients (24 atoms, 64 k-points): 16 s on 16 vCPUs (Intel Xeon)."]}}